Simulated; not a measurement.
{"formula": "Sr3OsN3", "space_group": "Cmcm", "property": "band gap", "method": {"name": "HSE06, without phonons or spin–orbit coupling", "program": "dft", "known_error": "We have no test on such magnets, and in our tests on 44 magnetic insulators of 3d metals HSE06 missed the measured gap by 0.7 eV on average."}, "notes": ["In our tests on eight semiconductors of Ru or Ir, HSE06's gaps were 0.3 eV wider than measured on average, and r²SCAN's were the nearer in six.", "HSE06's band edges were sought on its k-mesh, at points where the ground state's bands lie at or near their edges, and where its own levels pointed to a narrower gap. So a place that symmetry doesn't fix is usually taken from those bands, and is only rough.", "HSE06 with spin–orbit coupling isn't set up here for magnets.", "Spin–orbit coupling, which is left out, may change this gap.", "An atomic sphere holds only a third to three quarters of a 4d or 5d ion's spin.", "Coordinates of k are in the reciprocal axes of the conventional cell.", "The remaining notes are on the crystal's structure and ground state.", "r²SCAN can give a metal moments that are too large, or that the real one lacks, and can choose the wrong order."], "caution": "Some of these results are doubtful; see the notes after them.", "values": {"band_gap_eV": 0.53, "gap_type": "indirect, but nearly direct", "valence_top_at": "near k = (0.67, 0, 0)", "conduction_bottom_at": "near k = (0.46, 0.02, 0)", "least_direct_gap_eV": 0.55, "least_direct_gap_at": "near k = (0.51, 0, 0)", "band_gap_with_spin_orbit_eV": null, "sizes_of_the_largest_moments_within_atomic_spheres_μB": {"Os": 0.32, "N": 0.12}}, "structure": {"cell": {"a": 8.854, "b": 10.79, "c": 5.38}, "sites": [["Sr", "4c", 0, 0.1073, 0.25], ["Sr", "8g", 0.2074, 0.3821, 0.25], ["Os", "4c", 0, 0.695, 0.25], ["N", "4c", 0, 0.8743, 0.25], ["N", "8g", 0.1952, 0.6281, 0.25]], "relaxed_in": "r²SCAN", "starting_structure": "a calculated one from the Alexandria database"}, "ground_state": {"method": "r²SCAN", "program": "dft", "energy_above_hull_meV_per_atom": 10, "band_gap_eV": 0.0, "band_gap_with_spin_orbit_eV": 0.0, "magnetic_order": "antiferromagnetic"}, "notes_on_the_results": {"notes": ["At their nearest, the two edges' k-points lie 0.15 Å⁻¹ apart.", "HSE06 can hold up moments and open a false gap in a compound of a 4d or 5d metal that is really a metal, as many ruthenates and molybdates are.", "The structure was relaxed as a metal's, since r²SCAN leaves it no gap.", "The remaining notes are on the crystal's structure and ground state.", "The crystal lies 10 meV per atom above another structure of this formula, one from the Materials Project in space group P6_3/m.", "The ground state's bands, in r²SCAN, touch or overlap only slightly, and that functional can close a real gap."]}, "run_times": {"this_property": ["HSE06 single point with band energies, 4 runs (14 atoms, 54 k-points, spin-polarised): from 75 s (bands at 8 k-points) to 2.0 min (bands at 6 k-points) on 16 vCPUs (Intel Xeon), summing to 6.4 min.", "PBEsol+U single point, 4 runs (14 atoms, 3×3×3 k-mesh, spin-polarised): 8 to 27 s each on 4 vCPUs (Intel Xeon), summing to 63 s.", "PBEsol+U search for the lowest filling of the orbitals (14 atoms, 3×3×3 k-mesh, spin-polarised, light settings): 19 s on 4 vCPUs (Intel Xeon).", "Together these used 1.8 vCPU-hours."]}}